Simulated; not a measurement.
{"property": "the formation energy and dipole of a step, from a vicinal face", "crystal": "fcc Al", "terrace": "(100)", "step": "the step along [010]", "vicinal_face": "(501)", "PBEsol_sizes_ang": {"terraces' width": 10.04, "step's period": 4.02, "step's height": 2.01}, "series": ["The step along [010] on Al(100), by the terraces' width", "The step along [010] between (100) terraces, on the (501) faces of fcc crystals, by the crystal"], "method": "Plane-wave PAW DFT in VASP 6.6.1, in r²SCAN+rVV10, PBEsol, RPBE and LDA, with the dataset Al (made for PBE), a cutoff of 400 eV and 0.6 eV of first-order Methfessel–Paxton smearing, from which the energies are extrapolated to none. In rVV10, b is 11.95. PBEsol relaxed the atoms, keeping their symmetry, until no force passed 0.009 eV/Å, with rough real-space projectors and 64 k-points in the whole zone. Each method's energy is a single point on that structure, stretched to the method's own bulk lattice, on 192 k-points in PBEsol and as dense a mesh in the others. Each slab's energy includes a small correction for the truncation of its Ewald sum. The runs have no spin. There is no spin–orbit, zero-point or thermal term. No reconstruction was tried, though some real faces and edges have one.", "definitions": "A vicinal face is a regular staircase of terraces and steps, each one layer high. The step's energy is the face's energy less that of its terraces, for each period or length of step, so it includes the steps' interaction at this spacing. The terraces' part is read from a straight line through the energies of relaxed flat slabs of 7 to 19 layers, whose single points have 1600 k-points, at as many Al atoms for the area projected on the terrace. That fit, and the mean that gives the terrace's work function, weight the thicker slabs more. The dipole is the fall in the work function from the flat terrace's, times the face's area for each period of step and the vacuum's permittivity, and is positive with its positive end outward. Each slab was cut from the bulk crystal with a centre of inversion, so that its two faces are alike, and no atom is held. Lengths are in Å, and atoms are listed from the outermost in. Neighbours are those within 3.41 Å as cut. An atom's move and the mean change in its distances to them are from the slab as cut.", "known_errors": "This method missed our check against 13 measured step energies, some of which are free energies at high temperature. r²SCAN+rVV10's median error was 17% (PBEsol 11%, LDA 14%, RPBE 41%), within our mark of 20%, but only 61% of clearly different pairs came in the right order, where we asked for 80%. Its eight values on Cu, Ag, Pt and Pb were all within 20%, and two on TiN(100) within 31%. On Nb(110) it was five times the measured value, whose surface probably held oxygen. Its dipoles were 28% under the measured one on Cu(111), and 76% under on Pt(111). In PBEsol tests, steps' energies on Cu(111), Cu(100), Ru(0001), Mo(110) and Ir(111) stayed within ±1.5% in slabs 16 to 24 Å thick. Al's were up to 17% higher at 18 Å than at 24 Å with a denser k-mesh and wider smearing, and their dipoles were up to 3.5 times as large, or of the other sign. From 24 to 36 Å, four of Al's then stayed within ±3%, though their dipoles still moved by 10 to 28%. One on Ir(110) varied by ±9% from 18 to 30 Å, one on Pb(100) by ±10% from 18 to 24 Å, and one on Pb(111) by ±13% from 18 to 36 Å. On wide terraces of Cu and Ag, a k-mesh 1.7 times as dense each way moved them by 1 to 3%. Relaxing in each method moved those on Cu, Ru, Mo and TiN(100) by at most 0.5%. None of 13 steps found a lower structure when shaken in a cell twice as long.", "step_energy_meV_per_period": {"r²SCAN+rVV10": 235, "PBEsol": 229, "RPBE": 177, "LDA": 223}, "step_energy_meV_per_ang": {"r²SCAN+rVV10": 59.1, "PBEsol": 57.1, "RPBE": 43.6, "LDA": 55.9}, "changes_in_PBEsol's_energy_per_period_in_numerical_checks": {"a slab about 18 Å thick in place of 24": "+6 meV (3%)", "a k-mesh about 1.25 times as coarse each way": "+3 meV (1%)", "the two flat slabs of the nearest thicknesses in place of the line through all": "+1 meV (0%)"}, "vicinal_face's_surface_energy_J_per_m2": {"r²SCAN+rVV10": 1.318, "PBEsol": 1.167, "RPBE": 0.921, "LDA": 1.17}, "vicinal_face's_work_function_eV": {"r²SCAN+rVV10": 4.37, "PBEsol": 4.28, "RPBE": 4.17, "LDA": 4.39}, "change_in_PBEsol's_dipole_on_the_thinner_slab": "+0.014 debye (38%)", "in_PBEsol": {"missing_neighbours_per_period_beyond_the_terraces'": 2.0, "estimate_from_the_terrace's_energy_and_square_roots_of_neighbour_counts_meV_per_period": 309, "fall_in_the_step's_energy_by_relaxation_meV_per_period": 52, "slab": {"face": "(501)", "atoms": {"Al": 60}, "thickness_in_the_terrace's_layers": 12.0, "cell_ang": [[4.016, 0.0, 0.0], [0.0, 10.239, 0.0], [0.0, 0.0, 35.2]], "upper_face's_atoms_that_lack_neighbours": ["Al at 1.00 6.80 29.09; 6 neighbours; moved by +0.00 -0.09 -0.13; bonds -2.5%", "Al at 3.01 4.91 28.83; 8 neighbours; moved by +0.00 -0.01 +0.01; bonds -0.1%", "Al at 1.00 2.94 28.47; 8 neighbours; moved by +0.00 -0.01 +0.04; bonds +0.3%", "Al at 3.01 0.99 28.09; 8 neighbours; moved by +0.00 +0.00 +0.06; bonds +0.2%", "Al at 1.00 9.25 27.78; 9 neighbours; moved by +0.00 -0.01 +0.14; bonds +1.0%", "Al at 3.01 7.29 27.23; 11 neighbours; moved by +0.00 +0.00 -0.01; bonds -0.2%"]}}, "terrace's_surface_energy_J_per_m2": {"r²SCAN+rVV10": 1.249, "PBEsol": 1.099, "RPBE": 0.871, "LDA": 1.103}, "terrace's_work_function_eV": {"r²SCAN+rVV10": 4.4, "PBEsol": 4.31, "RPBE": 4.2, "LDA": 4.42}, "bulk_lattices_ang": {"r²SCAN+rVV10": {"a": 3.983}, "PBEsol": {"a": 4.016}, "RPBE": {"a": 4.061}, "LDA": {"a": 3.99}}, "doubts": ["Some of these results are doubtful; see the notes after them."], "notes_on_the_results": {"doubts": ["The thinner slab moves PBEsol's dipole of 0.037 debye by 0.014, so the dipoles are only rough."]}, "run_times": ["r²SCAN+rVV10 fit of a bulk lattice, in VASP (1 atoms): 88 s on 16 vCPUs (AMD EPYC).", "PBEsol fit of a bulk lattice, in VASP (1 atoms): 15 s on 16 vCPUs (AMD EPYC).", "RPBE fit of a bulk lattice, in VASP (1 atoms): 16 s on 16 vCPUs (Intel Xeon).", "LDA fit of a bulk lattice, in VASP (1 atoms): 16 s on 16 vCPUs (AMD EPYC).", "PBEsol relaxation of a slab, in VASP, 2 runs (45 to 60 atoms): 278 to 323 s each on 32 vCPUs (AMD EPYC, Intel Xeon).", "r²SCAN+rVV10 single point of a slab, in VASP (60 atoms): 1,879 s on 32 vCPUs (AMD EPYC).", "PBEsol relaxation of a slab, in VASP, 13 runs (7 to 19 atoms): 78 to 549 s each on 16 vCPUs (AMD EPYC, Intel Xeon).", "r²SCAN+rVV10 single point of a slab, in VASP, 17 runs (7 to 19 atoms): 159 to 1,488 s each on 16 vCPUs (AMD EPYC, Intel Xeon).", "PBEsol single point of a slab, in VASP, 3 runs (45 to 60 atoms): 737 to 1,026 s each on 32 vCPUs (AMD EPYC, Intel Xeon).", "PBEsol single point of a slab, in VASP, 13 runs (7 to 19 atoms): 75 to 418 s each on 16 vCPUs (AMD EPYC, Intel Xeon).", "RPBE single point of a slab, in VASP (60 atoms): 1,051 s on 32 vCPUs (Intel Xeon).", "RPBE single point of a slab, in VASP, 13 runs (7 to 19 atoms): 56 to 582 s each on 16 vCPUs (AMD EPYC, Intel Xeon).", "LDA single point of a slab, in VASP (60 atoms): 908 s on 32 vCPUs (Intel Xeon).", "LDA single point of a slab, in VASP, 13 runs (7 to 19 atoms): 46 to 419 s each on 16 vCPUs (AMD EPYC, Intel Xeon)."]}